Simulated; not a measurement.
{"material": "Hf0.5Zr0.5O2 with Sn on 6.25% of the cation sites, as a (001) film at 0% biaxial strain", "series": ["Hf0.5Zr0.5O2 with 2 X on cation sites, in a cell of 32 formula units, as a (001) film at 0% strain: the element X changes", "Fluorite oxides with 2 Sn on cation sites, in a cell of 32 formula units, as a (001) film at 0% strain: the host changes", "Hf0.5Zr0.5O2 with 2 Sn on cation sites, in a cell of 32 formula units, as a (001) film: the strain changes"], "method": "Plane-wave PAW DFT in our DFT code, with static nuclei, in a neutral periodic cell of 32 formula units, Hf15Zr15Sn2O64. Structures were searched with the learned potential PET-MAD, which also proposed the steps, and relaxed on r²SCAN+rVV10's forces at the k-point (¼, ¼, ¼). Values in r²SCAN, PBEsol and LDA are each relaxed again in that functional, on its own lattice, and HSE06's are single points on the r²SCAN+rVV10 structures. Energies, gaps and charges are taken on four k-points that include Γ, after a search for lower electronic states, which also tries spin in the main method, and in the others if the gap is narrow. A gap is between the last filled and the first empty level there, a defect's included. The smooth cutoff is centred at 570 eV, or 510 eV in HSE06. The film is a bulk cell with no surfaces, whose plane is held at this strain from the same composition's stress-free polar phase (positive is tensile). It can stretch and shear out of that plane. The polar phase's long axis is a, its polar and spacer layers alternate along b, and its polar axis is c. Space groups are those of the pure oxides. Each phase was tested for a plateau by relaxing its atoms further, towards 0.001 eV/Å, and then its cell if they moved, and any fall of over 0.5 meV per formula unit was kept. The cations are in one fixed quasi-random arrangement. Coordinations are Hoppe's effective ones, with their weighted bond lengths. The search for the tetragonal phase leans against forms in which Hf and Zr lose their eighth bond, and of two searches for a sevenfold phase, one that keeps it whole is preferred to one that half collapses. Each rival phase is clamped to the same plane, in the lowest of the orientations that fit it best. The polar phase has the film's named orientation, and is listed again in its own lowest one, which is the fair match for its rivals. Lattices are in the first one's axes. The orientations that are tried follow the pure phase's shape and symmetry, so with dopants or vacancies an untried one can lie lower. The other methods keep the main one's orientations, which needn't be their lowest, as the functionals differ in how far they favour a denser one. A phase that wasn't found may last in an orientation that fits less well. Two cells' levels are lined up by the mean electrostatic potential at their O atoms. There is no vibrational, surface or interface energy.", "known_errors": ["The checks against measurements give mean differences, for r²SCAN+rVV10 unless another method is named. Our marks were set beforehand. A value's is in brackets, and changes between compositions or stresses have to be within 50% of their size, with 80% going the right way.", "The polar phase's lattice constants, against measured ones of HfO2 with Ce, Y or Zr and of ZrO2: 0.6% off on 16 values (mark 1%). This met our marks.", "The HSE06 gap, against a film of Hf0.5Zr0.5O2: 6% too high on 1 value (mark 10%). This met our marks.", "The tetragonal phase's energy over the monoclinic's at 0 K, against the heats of that change in hot HfO2 and ZrO2: 28% too high on 2 values (mark 30%); the change is 98% off. This missed our marks.", "Whether the dopants with which one lab found a high remanent polarisation (Y, La, Sr, Ba, Nd, Sm and Er) favour polar over monoclinic HfO2, at 6.25%, more than those with a low one (Al, Ga, In, Mg, Co and Ni): 42 of 42 pairs go the right way. This met our marks. The order within either group wasn't tested.", "Which way HfO2's phases move with more Y, Sr, Ba, Mg or Ce, against experiment: 5 of 6 go the right way. This met our marks. The wrong one is Mg's.", "Other dopants weren't checked, nor the effects of vacancies or strain.", "VASP's r²SCAN+rVV10 differs by 6% on 23 energies (of 36 meV per formula unit on average).", "In undoped crystals, on 33 energies (of 47 meV per formula unit on average), the differences from the RPA are 6% for r²SCAN+rVV10, 33% for r²SCAN, 13% for PBEsol, 35% for LDA and 50% for HSE06.", "A doped cell's stress-free phases are searched twice, the second time harder. So a lower form may remain.", "Another quasi-random arrangement of the dopants changed 84 energies between phases by 24% on average, and 28 meV per formula unit at most."], "energy_over_the_polar_phase_meV_per_formula_unit": {"monoclinic (P2₁/c)": {"r²SCAN+rVV10": -28.7, "r²SCAN": -41.2, "PBEsol": -44.5, "LDA": -34.0, "HSE06": -49.3, "methods_agree_on_the_sign": "yes"}, "antipolar orthorhombic (Pbca)": {"r²SCAN+rVV10": -14.1, "r²SCAN": -8.5, "PBEsol": -11.4, "LDA": -14.4, "HSE06": -5.6, "methods_agree_on_the_sign": "yes"}, "tetragonal (P4₂/nmc)": {"r²SCAN+rVV10": 53.2, "r²SCAN": 52.2, "PBEsol": 50.4, "LDA": 44.3, "HSE06": 49.9, "methods_agree_on_the_sign": "yes"}, "non-polar orthorhombic (Pbcn)": {"r²SCAN+rVV10": 79.0, "r²SCAN": 41.7, "PBEsol": 77.6, "LDA": 130.0, "HSE06": 10.2, "methods_agree_on_the_sign": "yes"}, "best-oriented polar": {"r²SCAN+rVV10": 0.0, "r²SCAN": 0.0, "PBEsol": 0.0, "LDA": 0.0, "HSE06": 0.0, "methods_agree_on_the_sign": "too close to tell"}}, "lowest_of_these": {"r²SCAN+rVV10": "monoclinic", "r²SCAN": "monoclinic", "PBEsol": "monoclinic", "LDA": "monoclinic", "HSE06": "monoclinic"}, "changes": {"from": "Hf0.5Zr0.5O2 with Sn on 6.25% of the cation sites, stress-free", "the monoclinic (P2₁/c) phase's energy over that of the polar phase in the film's named orientation, in meV per formula unit": {"r²SCAN+rVV10": 5.6, "r²SCAN": 9.7, "PBEsol": 6.6, "LDA": 4.9, "HSE06": 11.9, "methods_agree_on_the_sign": "yes"}, "the antipolar orthorhombic (Pbca) phase's energy over that of the polar phase in the film's named orientation, in meV per formula unit": {"r²SCAN+rVV10": 1.3, "r²SCAN": 2.2, "PBEsol": 1.2, "LDA": 0.6, "HSE06": 2.2, "methods_agree_on_the_sign": "too close to tell"}, "the tetragonal (P4₂/nmc) phase's energy over that of the polar phase in the film's named orientation, in meV per formula unit": {"r²SCAN+rVV10": 2.9, "PBEsol": 3.9, "LDA": 7.2, "HSE06": 1.5, "methods_agree_on_the_sign": "too close to tell", "note": "The other case's record lists a doubt on this."}, "the non-polar orthorhombic (Pbcn) phase's energy over that of the polar phase in the film's named orientation, in meV per formula unit": {"r²SCAN+rVV10": 16.8, "r²SCAN": 19.7, "PBEsol": 15.4, "HSE06": 15.8, "methods_agree_on_the_sign": "yes among these, but there is no value in LDA", "note": "The other case's record lists a doubt on this."}, "the polar phase's gap, in eV": {"r²SCAN+rVV10": 0.0, "r²SCAN": 0.0, "PBEsol": 0.01, "LDA": 0.01, "HSE06": 0.01, "methods_agree_on_the_sign": "too close to tell"}, "the polar phase's last filled and first empty levels, in eV": {"HSE06": [0.0, 0.0]}}, "phases": {"polar orthorhombic (Pca2₁)": {"search": "PET-MAD relaxed 17 starts, of which 17 kept this phase, and r²SCAN+rVV10 refined 1.", "r²SCAN+rVV10": {"a_b_c_A": [5.255, 5.036, 5.065], "angles_deg": [90.2, 90.0, 90.0], "volume_per_cation_site_A3": 33.51, "by_element": {"Sn": {"coordination": 6.5, "bond_A": 2.114, "bader_charge_e": 2.6}, "Hf": {"coordination": 6.8, "bond_A": 2.132, "bader_charge_e": 2.73}, "Zr": {"coordination": 6.8, "bond_A": 2.145, "bader_charge_e": 2.69}, "O": {"coordination": 3.4, "bond_A": 2.136, "bader_charge_e": -1.35}}, "mean_anion_shifts_from_fluorite_A": {"tetragonal_along_a": 0.358, "polar_along_c": 0.28, "antipolar_along_c": 0.284}, "mean_stress_in_the_plane_GPa": 0.0, "rms_shift_from_the_pure_phase_A": 0.04}, "r²SCAN": {"a_b_c_A": [5.275, 5.047, 5.081], "angles_deg": [90.2, 90.0, 90.0]}, "PBEsol": {"a_b_c_A": [5.248, 5.033, 5.059], "angles_deg": [90.2, 90.0, 90.0]}, "LDA": {"a_b_c_A": [5.201, 4.996, 5.016], "angles_deg": [90.2, 90.0, 90.0]}, "gap_eV": {"r²SCAN+rVV10": 4.31, "r²SCAN": 4.3, "PBEsol": 3.65, "LDA": 3.7, "HSE06": 5.42}}, "monoclinic (P2₁/c)": {"search": "PET-MAD relaxed 20 starts, of which 20 kept this phase, and r²SCAN+rVV10 refined 3.", "r²SCAN+rVV10": {"a_b_c_A": [5.255, 5.036, 5.257], "angles_deg": [98.5, 90.0, 90.0], "volume_per_cation_site_A3": 34.41, "by_element": {"Sn": {"coordination": 6.6, "bond_A": 2.117, "bader_charge_e": 2.61}, "Hf": {"coordination": 6.7, "bond_A": 2.128, "bader_charge_e": 2.72}, "Zr": {"coordination": 6.7, "bond_A": 2.14, "bader_charge_e": 2.68}, "O": {"coordination": 3.4, "bond_A": 2.133, "bader_charge_e": -1.35}}, "mean_stress_in_the_plane_GPa": -0.3}, "r²SCAN": {"a_b_c_A": [5.275, 5.047, 5.287], "angles_deg": [98.6, 90.0, 90.0]}, "PBEsol": {"a_b_c_A": [5.248, 5.033, 5.27], "angles_deg": [98.8, 90.0, 90.0]}, "LDA": {"a_b_c_A": [5.201, 4.996, 5.219], "angles_deg": [98.8, 90.0, 90.0]}, "gap_eV": {"r²SCAN+rVV10": 4.21, "r²SCAN": 4.16, "PBEsol": 3.54, "LDA": 3.6, "HSE06": 5.28}, "last_filled_and_first_empty_levels'_shifts_from_the_polar_phase_eV": {"HSE06": [-0.06, -0.19]}}, "antipolar orthorhombic (Pbca)": {"search": "PET-MAD relaxed 18 starts, of which 18 kept this phase, and r²SCAN+rVV10 refined 2.", "r²SCAN+rVV10": {"a_b_c_A": [5.255, 5.036, 5.013], "volume_per_cation_site_A3": 33.17, "by_element": {"Sn": {"coordination": 6.9, "bond_A": 2.129, "bader_charge_e": 2.6}, "Hf": {"coordination": 6.9, "bond_A": 2.135, "bader_charge_e": 2.73}, "Zr": {"coordination": 6.8, "bond_A": 2.148, "bader_charge_e": 2.69}, "O": {"coordination": 3.5, "bond_A": 2.138, "bader_charge_e": -1.35}}, "mean_stress_in_the_plane_GPa": -0.3}, "r²SCAN": {"a_b_c_A": [5.275, 5.047, 5.023]}, "PBEsol": {"a_b_c_A": [5.248, 5.033, 5.009]}, "LDA": {"a_b_c_A": [5.201, 4.996, 4.972]}, "gap_eV": {"r²SCAN+rVV10": 4.37, "r²SCAN": 4.33, "PBEsol": 3.72, "LDA": 3.78, "HSE06": 5.47}, "last_filled_and_first_empty_levels'_shifts_from_the_polar_phase_eV": {"HSE06": [-0.12, -0.07]}}, "tetragonal (P4₂/nmc)": {"search": "PET-MAD relaxed 17 starts, of which 17 kept this phase, and r²SCAN+rVV10 refined 4.", "r²SCAN+rVV10": {"a_b_c_A": [5.255, 5.036, 5.073], "angles_deg": [90.1, 89.4, 90.0], "volume_per_cation_site_A3": 33.56, "by_element": {"Sn": {"coordination": 5.6, "bond_A": 2.058, "bader_charge_e": 2.59}, "Hf": {"coordination": 6.2, "bond_A": 2.122, "bader_charge_e": 2.73}, "Zr": {"coordination": 6.4, "bond_A": 2.144, "bader_charge_e": 2.7}, "O": {"coordination": 3.1, "bond_A": 2.129, "bader_charge_e": -1.35}}, "mean_stress_in_the_plane_GPa": -0.2, "rms_shift_from_the_pure_phase_A": 0.13, "share_of_Hf_and_Zr_with_eight_bonds_of_those_that_vacancies_allow": 0.97}, "r²SCAN": {"a_b_c_A": [5.275, 5.047, 5.09], "angles_deg": [90.0, 89.1, 90.0]}, "PBEsol": {"a_b_c_A": [5.248, 5.033, 5.066], "angles_deg": [90.0, 89.4, 90.0]}, "LDA": {"a_b_c_A": [5.201, 4.996, 5.018], "angles_deg": [90.7, 90.0, 90.0]}, "gap_eV": {"r²SCAN+rVV10": 4.7, "r²SCAN": 4.7, "PBEsol": 4.04, "LDA": 3.96, "HSE06": 5.81}, "last_filled_and_first_empty_levels'_shifts_from_the_polar_phase_eV": {"HSE06": [-0.15, 0.25]}}, "non-polar orthorhombic (Pbcn)": {"search": "PET-MAD relaxed 19 starts, of which 17 kept this phase, and r²SCAN+rVV10 refined 1.", "r²SCAN+rVV10": {"a_b_c_A": [5.255, 5.036, 5.6], "volume_per_cation_site_A3": 37.05, "by_element": {"Sn": {"coordination": 5.9, "bond_A": 2.076, "bader_charge_e": 2.61}, "Hf": {"coordination": 5.9, "bond_A": 2.092, "bader_charge_e": 2.74}, "Zr": {"coordination": 5.8, "bond_A": 2.108, "bader_charge_e": 2.71}, "O": {"coordination": 2.9, "bond_A": 2.098, "bader_charge_e": -1.36}}, "mean_stress_in_the_plane_GPa": 5.1}, "r²SCAN": {"a_b_c_A": [5.275, 5.047, 5.631]}, "PBEsol": {"a_b_c_A": [5.248, 5.033, 5.606]}, "LDA": {"a_b_c_A": [5.201, 4.996, 5.521]}, "gap_eV": {"r²SCAN+rVV10": 4.64, "r²SCAN": 4.55, "PBEsol": 3.96, "LDA": 4.11, "HSE06": 5.76}, "last_filled_and_first_empty_levels'_shifts_from_the_polar_phase_eV": {"HSE06": [-0.33, 0.01]}}, "best-oriented polar": {"search": "PET-MAD relaxed 18 starts, of which 18 kept this phase, and r²SCAN+rVV10 refined 2.", "r²SCAN+rVV10": {"a_b_c_A": [5.255, 5.036, 5.065], "angles_deg": [90.2, 90.0, 90.0], "volume_per_cation_site_A3": 33.51, "by_element": {"Sn": {"coordination": 6.5, "bond_A": 2.114, "bader_charge_e": 2.6}, "Hf": {"coordination": 6.8, "bond_A": 2.132, "bader_charge_e": 2.73}, "Zr": {"coordination": 6.8, "bond_A": 2.145, "bader_charge_e": 2.69}, "O": {"coordination": 3.4, "bond_A": 2.136, "bader_charge_e": -1.35}}, "mean_stress_in_the_plane_GPa": 0.0}, "r²SCAN": {"a_b_c_A": [5.275, 5.047, 5.081], "angles_deg": [90.2, 90.0, 90.0]}, "PBEsol": {"a_b_c_A": [5.248, 5.033, 5.059], "angles_deg": [90.2, 90.0, 90.0]}, "LDA": {"a_b_c_A": [5.201, 4.996, 5.016], "angles_deg": [90.2, 90.0, 90.0]}, "gap_eV": {"r²SCAN+rVV10": 4.31, "r²SCAN": 4.3, "PBEsol": 3.64, "LDA": 3.7, "HSE06": 5.42}, "last_filled_and_first_empty_levels'_shifts_from_the_polar_phase_eV": {"HSE06": [0.0, 0.0]}}}, "r²SCAN+rVV10_structure_of_the_polar_phase": {"cell_A": [[10.51, 0.0, 0.0], [0.0, 10.073, 0.0], [-0.004, -0.029, 10.129]], "fractional_positions": {"Sn": "0.0196 0.0062 0.0051; 0.2309 0.5063 0.2560", "Hf": "0.0162 0.0093 0.4989; 0.9824 0.2399 0.7494; 0.0142 0.5083 0.5020; 0.9838 0.7401 0.2512; 0.2666 0.2408 0.5008; 0.2656 0.7410 0.4992; 0.4849 0.2437 0.2513; 0.4837 0.2422 0.7500; 0.5163 0.5097 0.9994; 0.5164 0.5077 0.4994; 0.4848 0.7400 0.2484; 0.7335 0.0101 0.7498; 0.7654 0.2413 0.9979; 0.7658 0.2405 0.4992; 0.7657 0.7436 0.0008", "Zr": "0.9853 0.2412 0.2500; 0.0155 0.5092 0.9987; 0.9842 0.7442 0.7499; 0.2366 0.0078 0.2509; 0.2332 0.0089 0.7495; 0.2654 0.2442 0.0001; 0.2337 0.5084 0.7478; 0.2662 0.7395 0.9998; 0.5148 0.0096 0.9996; 0.5156 0.0084 0.4990; 0.4845 0.7414 0.7485; 0.7345 0.0083 0.2478; 0.7347 0.5076 0.2492; 0.7345 0.5083 0.7503; 0.7654 0.7423 0.4999", "O": "0.1341 0.1420 0.1254; 0.1175 0.1451 0.3766; 0.1327 0.1465 0.6256; 0.1117 0.1432 0.8763; 0.0674 0.4099 0.1813; 0.1826 0.4095 0.4346; 0.0638 0.4106 0.6810; 0.1834 0.4106 0.9292; 0.1361 0.6426 0.1278; 0.1163 0.6433 0.3761; 0.1330 0.6456 0.6243; 0.1160 0.6451 0.8755; 0.0665 0.9079 0.1831; 0.1841 0.9105 0.4325; 0.0645 0.9123 0.6787; 0.1830 0.9106 0.9313; 0.3851 0.1099 0.1266; 0.3673 0.1064 0.3759; 0.3835 0.1065 0.6253; 0.3648 0.1083 0.8750; 0.3166 0.3423 0.1832; 0.4332 0.3397 0.4315; 0.3157 0.3388 0.6805; 0.4340 0.3416 0.9293; 0.3878 0.6082 0.1221; 0.3646 0.6038 0.3707; 0.3833 0.6058 0.6211; 0.3669 0.6048 0.8732; 0.3183 0.8405 0.1807; 0.4335 0.8371 0.4301; 0.3144 0.8391 0.6793; 0.4321 0.8415 0.9286; 0.6348 0.1462 0.1248; 0.6169 0.1461 0.3748; 0.6337 0.1456 0.6252; 0.6146 0.1456 0.8745; 0.5663 0.4106 0.1797; 0.6829 0.4094 0.4309; 0.5646 0.4106 0.6800; 0.6838 0.4107 0.9311; 0.6351 0.6453 0.1251; 0.6147 0.6436 0.3748; 0.6334 0.6434 0.6247; 0.6159 0.6457 0.8762; 0.5661 0.9101 0.1804; 0.6838 0.9111 0.4302; 0.5656 0.9113 0.6805; 0.6835 0.9113 0.9303; 0.8857 0.1040 0.1196; 0.8671 0.1056 0.3734; 0.8831 0.1050 0.6226; 0.8618 0.1099 0.8709; 0.8172 0.3380 0.1789; 0.9322 0.3403 0.4311; 0.8153 0.3390 0.6792; 0.9325 0.3414 0.9286; 0.8846 0.6065 0.1254; 0.8670 0.6052 0.3761; 0.8838 0.6060 0.6258; 0.8653 0.6101 0.8760; 0.8163 0.8382 0.1818; 0.9347 0.8400 0.4303; 0.8151 0.8410 0.6810; 0.9326 0.8434 0.9326"}}, "run_times": ["one phase's search with PET-MAD, and its r²SCAN+rVV10 relaxations in our DFT code, 10 runs (96 atoms): 169 to 606 s each on 8 vCPUs (AMD EPYC, Intel Xeon).", "tighter r²SCAN+rVV10 relaxations of the phases in our DFT code, 7 runs (96 atoms): 61 to 115 s each on 8 vCPUs (AMD EPYC 9755).", "one phase's r²SCAN+rVV10 relaxations in our DFT code as a clamped film, with starts and steps from PET-MAD, 6 runs (96 atoms): 233 to 601 s each on 8 vCPUs (AMD EPYC, AMD EPYC 9755, Intel Xeon).", "r²SCAN+rVV10 single points in our DFT code, with a search for lower electronic states and Bader charges (96 atoms): 2,727 s on 8 vCPUs (AMD EPYC 9755).", "the phases, bands and saddle relaxed again in r²SCAN, in our DFT code, with steps from PET-MAD (96 atoms): 2,043 s on 8 vCPUs (AMD EPYC 9755).", "tighter r²SCAN relaxations of the phases in our DFT code (96 atoms): 373 s on 8 vCPUs (AMD EPYC 9755).", "r²SCAN single points in our DFT code, with a search for lower electronic states (96 atoms): 1,464 s on 8 vCPUs (AMD EPYC 9755).", "the phases, bands and saddle relaxed again in PBEsol, in our DFT code, with steps from PET-MAD (96 atoms): 1,556 s on 8 vCPUs (AMD EPYC 9755).", "tighter PBEsol relaxations of the phases in our DFT code (96 atoms): 278 s on 8 vCPUs (AMD EPYC 9755).", "PBEsol single points in our DFT code, with a search for lower electronic states (96 atoms): 297 s on 8 vCPUs (AMD EPYC 9755).", "the phases, bands and saddle relaxed again in LDA, in our DFT code, with steps from PET-MAD (96 atoms): 2,114 s on 8 vCPUs (AMD EPYC 9755).", "tighter LDA relaxations of the phases in our DFT code (96 atoms): 216 s on 8 vCPUs (AMD EPYC 9755).", "LDA single points in our DFT code, with a search for lower electronic states (96 atoms): 290 s on 8 vCPUs (AMD EPYC 9755).", "HSE06 single points in our DFT code, with a search for lower electronic states (96 atoms): 80 s on one H100."]}